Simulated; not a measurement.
{"material": "amorphous Al₀.₉Si₀.₁O₁.₅₅ on 4H-SiC", "family": "amorphous insulators on GaN and silicon carbide", "design": {"channel": "4H-SiC", "host": "Al", "guest": "Si", "share": 0.1, "nitrogen": 0}, "what": "one cell of amorphous Al₀.₉Si₀.₁O₁.₅₅", "formula": "Al44O76Si5", "method": "Quenched from the melt with the learned potential PET-MAD, which also gave the vibrations, and relaxed with its cell in r²SCAN (our DFT code). The gap with vibrations is from one snapshot, so its difference from the gap at rest is noisy. A gap is at Γ. It passes over one filled level for every 20 anions, and up to as many empty ones that are spread over fewer than ten atoms. Our DFT code is version 0.2.0, and VASP is version 6.6.1, in our patched build r10. PET-MAD gives forces in two ways, as the gradient of its energy and by a quicker direct prediction, which needn't agree with it. This cell was quenched with the gradient, and the glasses in the method's own check against measurements with the direct forces. The optical permittivity is from r²SCAN in VASP.", "check_against_measurements": {"summary": "Barriers for holes were compared with 18 photoemission values from three groups, mostly of simple oxides on GaN. A change of insulator within one group's values was 0.63 eV off, against 1.03 eV for predicting no change, but among the metal oxides alone it was hardly better than predicting no change. Barriers for electrons failed the same check (1.6 eV off, no better than no change), and oxynitrides, the interface's own dipole and the other properties are unchecked.", "properties": {"barrier for holes": {"bar": "missed, with an error in a change of 0.63 eV, where 0.5 was allowed and predicting no change gives 1.03", "least_change_taken_as_resolved": "0.65 eV"}}, "failed": {"barrier for electrons": "an error in a change of 1.63 eV, against a bar of 0.50 and 1.60 for predicting no change"}}, "known_limit": "Against 12 measured cases on GaN and SiC, ten of this method's conduction edges were within about 0.8 eV, as often high as low. MgO's was about 3 eV too low, and that of an oxide of Al and Ti 1.5 eV too high. So a change in the barrier for electrons between insulators was no better than predicting none.", "caveats": ["By our own rule, a cell is partly crystallised if its cations' strongest Bragg peak is over half a perfect crystal's. Glassy ones have 0.15 to 0.4 of it, and some lie between.", "The hybrid's gaps of these glasses can miss those of real films by about 2 eV either way. Silica's is 9.9 eV against a measured 8.9 (Afanas'ev and Stesmans, 2000), and MgO's barriers on GaN are 2.3 eV for holes and 0.1 for electrons, against a measured 1.2 and 2.8 (Supardan and colleagues, 2019)."], "quench_ps": 13.8, "partly_crystallised": false, "density_g_cm3": 2.984, "optical_permittivity_zz": 2.671, "gap_ev": {"r2scan": 4.407, "hse06": 5.495, "dielectric_dependent_pbe0": 7.495, "dielectric_dependent_pbe0_with_vibrations": 7.166}, "cations": {"Al": {"anions_around": 4.477, "median_bond_angstrom": 1.81}, "Si": {"anions_around": 4.0, "median_bond_angstrom": 1.615}}, "largest_force_left_ev_angstrom": 0.026, "structure_from_learned_potential": {"lattice_angstrom": [[11.224, 0.0, 0.0], [0.0, 11.224, 0.0], [0.0, 0.0, 11.224]], "sites_fractional": [["O", 0.8708, 0.431, 0.4735], ["O", 0.632, 0.8608, 0.8706], ["Si", 0.5613, 0.7977, 0.9754], ["O", 0.2274, 0.6313, 0.5609], ["Al", 0.6161, 0.9978, 0.8018], ["O", 0.4611, 0.4882, 0.999], ["O", 0.7856, 0.9698, 0.1068], ["Al", 0.62, 0.5131, 0.956], ["Al", 0.9347, 0.4618, 0.6049], ["O", 0.3452, 0.4662, 0.1998], ["O", 0.064, 0.1926, 0.5206], ["O", 0.2018, 0.6209, 0.3075], ["Al", 0.1864, 0.5146, 0.1896], ["Al", 0.0809, 0.6857, 0.5523], ["O", 0.2969, 0.2933, 0.0215], ["Al", 0.3301, 0.4111, 0.9201], ["O", 0.3743, 0.4885, 0.4787], ["Si", 0.6517, 0.5876, 0.3116], ["O", 0.5585, 0.1485, 0.3102], ["Al", 0.9932, 0.1396, 0.3924], ["O", 0.4516, 0.6813, 0.6367], ["O", 0.6006, 0.6621, 0.9695], ["O", 0.4081, 0.8102, 0.9415], ["Al", 0.1111, 0.9768, 0.2201], ["O", 0.7402, 0.123, 0.4916], ["O", 0.0476, 0.6107, 0.1567], ["Al", 0.0372, 0.2708, 0.1998], ["O", 0.5343, 0.2988, 0.5127], ["O", 0.8098, 0.7444, 0.132], ["O", 0.3088, 0.8781, 0.5687], ["O", 0.1645, 0.9944, 0.0676], ["Al", 0.0816, 0.6234, 0.9922], ["Al", 0.8145, 0.727, 0.63], ["O", 0.6595, 0.4146, 0.8447], ["O", 0.8144, 0.8421, 0.527], ["O", 0.9188, 0.3955, 0.1593], ["Al", 0.7201, 0.0746, 0.0069], ["Al", 0.8538, 0.5861, 0.1216], ["O", 0.0711, 0.8375, 0.6043], ["O", 0.0801, 0.6036, 0.8213], ["Al", 0.0895, 0.738, 0.2719], ["O", 0.779, 0.0398, 0.8653], ["Al", 0.9163, 0.6217, 0.8106], ["O", 0.1644, 0.7619, 0.9996], ["O", 0.1242, 0.3782, 0.8736], ["O", 0.9664, 0.8991, 0.9378], ["Al", 0.4008, 0.1067, 0.3106], ["O", 0.9164, 0.0204, 0.6717], ["Al", 0.5811, 0.5875, 0.5955], ["O", 0.2293, 0.5521, 0.0165], ["Al", 0.9632, 0.8723, 0.4856], ["O", 0.5614, 0.8699, 0.5172], ["Al", 0.3093, 0.7061, 0.0162], ["Al", 0.191, 0.9206, 0.6619], ["O", 0.4969, 0.2702, 0.1074], ["O", 0.4991, 0.4707, 0.6699], ["O", 0.741, 0.4825, 0.0509], ["O", 0.6841, 0.0027, 0.6614], ["O", 0.9459, 0.6297, 0.6132], ["O", 0.2846, 0.497, 0.776], ["O", 0.0578, 0.135, 0.8305], ["Al", 0.0248, 0.141, 0.6772], ["Al", 0.7975, 0.3388, 0.7854], ["O", 0.9283, 0.2585, 0.3192], ["O", 0.312, 0.1439, 0.1835], ["O", 0.1891, 0.8697, 0.3081], ["Al", 0.3568, 0.5498, 0.6402], ["Al", 0.3097, 0.6245, 0.4194], ["O", 0.0872, 0.4426, 0.6429], ["O", 0.5666, 0.5166, 0.215], ["O", 0.0133, 0.8555, 0.1822], ["Al", 0.0305, 0.2571, 0.9141], ["Si", 0.4009, 0.3404, 0.4735], ["O", 0.7895, 0.5496, 0.2744], ["Al", 0.2268, 0.1405, 0.0477], ["Al", 0.3622, 0.9494, 0.8661], ["Al", 0.3107, 0.9018, 0.404], ["O", 0.4385, 0.3059, 0.8459], ["O", 0.8709, 0.4775, 0.7526], ["O", 0.4607, 0.9494, 0.745], ["O", 0.5771, 0.8655, 0.0991], ["Si", 0.4494, 0.5425, 0.1384], ["O", 0.4013, 0.6765, 0.1346], ["O", 0.8698, 0.775, 0.7712], ["Al", 0.4527, 0.8407, 0.6238], ["Al", 0.6981, 0.956, 0.4974], ["O", 0.923, 0.6148, 0.9711], ["Al", 0.7795, 0.1332, 0.6502], ["Al", 0.2205, 0.1603, 0.5309], ["O", 0.7002, 0.6399, 0.6685], ["O", 0.2915, 0.0689, 0.426], ["O", 0.4315, 0.9494, 0.3124], ["Al", 0.4537, 0.1997, 0.9681], ["O", 0.0182, 0.7359, 0.4136], ["O", 0.6985, 0.3223, 0.3123], ["O", 0.1777, 0.0711, 0.6515], ["O", 0.3061, 0.2846, 0.5654], ["O", 0.5764, 0.098, 0.9309], ["O", 0.1621, 0.3636, 0.2211], ["O", 0.8939, 0.2489, 0.6827], ["O", 0.8778, 0.302, 0.9203], ["Al", 0.555, 0.3439, 0.7448], ["Al", 0.64, 0.2241, 0.4254], ["Al", 0.8977, 0.8639, 0.0785], ["O", 0.0762, 0.215, 0.0554], ["Al", 0.3257, 0.3059, 0.1893], ["O", 0.6771, 0.2457, 0.7144], ["O", 0.395, 0.7505, 0.3963], ["O", 0.6236, 0.7265, 0.2839], ["O", 0.216, 0.9041, 0.8192], ["O", 0.7314, 0.2126, 0.0909], ["O", 0.9604, 0.9919, 0.3983], ["O", 0.0874, 0.1237, 0.2639], ["Al", 0.1217, 0.9056, 0.9484], ["Al", 0.6172, 0.2442, 0.1992], ["O", 0.6766, 0.9263, 0.3374], ["O", 0.3767, 0.2842, 0.3423], ["Al", 0.8795, 0.9346, 0.8036], ["Al", 0.8433, 0.3942, 0.3264], ["Al", 0.814, 0.3442, 0.0551], ["Al", 0.6992, 0.852, 0.1978], ["Si", 0.1366, 0.4765, 0.7709], ["Al", 0.5332, 0.8375, 0.3612], ["O", 0.615, 0.563, 0.4461], ["O", 0.3425, 0.0832, 0.9439]]}, "structure_after_r2scan": {"lattice_angstrom": [[11.476, 0.273, 0.084], [0.273, 10.904, -0.223], [0.084, -0.223, 11.322]], "sites_fractional": [["O", 0.8414, 0.4221, 0.5038], ["O", 0.6288, 0.8572, 0.8746], ["Si", 0.5606, 0.8057, 0.9827], ["O", 0.2281, 0.6412, 0.5788], ["Al", 0.621, 0.9923, 0.8012], ["O", 0.4709, 0.4878, 0.0053], ["O", 0.7865, 0.9619, 0.1034], ["Al", 0.6219, 0.5148, 0.9656], ["Al", 0.9334, 0.4687, 0.6099], ["O", 0.3416, 0.4722, 0.1995], ["O", 0.0564, 0.1988, 0.5117], ["O", 0.1959, 0.6192, 0.3439], ["Al", 0.19, 0.514, 0.2252], ["Al", 0.0816, 0.6938, 0.5532], ["O", 0.3021, 0.2991, 0.018], ["Al", 0.3407, 0.4186, 0.9202], ["O", 0.3757, 0.4895, 0.4875], ["Si", 0.6431, 0.5822, 0.3124], ["O", 0.5533, 0.1446, 0.3019], ["Al", 0.99, 0.1509, 0.3802], ["O", 0.4458, 0.6858, 0.6373], ["O", 0.6039, 0.6667, 0.9893], ["O", 0.4126, 0.8117, 0.9454], ["Al", 0.1173, 0.9771, 0.2066], ["O", 0.7316, 0.1157, 0.4891], ["O", 0.0907, 0.6171, 0.158], ["Al", 0.0381, 0.2832, 0.187], ["O", 0.5209, 0.2849, 0.5141], ["O", 0.8172, 0.737, 0.1476], ["O", 0.3088, 0.8926, 0.565], ["O", 0.1742, 0.9942, 0.0594], ["Al", 0.1008, 0.6165, 0.9937], ["Al", 0.8176, 0.7284, 0.6356], ["O", 0.6626, 0.4234, 0.845], ["O", 0.8136, 0.8386, 0.5279], ["O", 0.9336, 0.4064, 0.1282], ["Al", 0.7209, 0.068, 0.0048], ["Al", 0.8532, 0.5718, 0.1232], ["O", 0.0722, 0.8484, 0.6175], ["O", 0.0804, 0.5807, 0.8277], ["Al", 0.0953, 0.7478, 0.2816], ["O", 0.7805, 0.0334, 0.8622], ["Al", 0.9239, 0.6254, 0.8292], ["O", 0.1723, 0.7598, 0.9881], ["O", 0.1119, 0.3335, 0.8338], ["O", 0.9733, 0.8923, 0.9448], ["Al", 0.3967, 0.1091, 0.3064], ["O", 0.9103, 0.0143, 0.6467], ["Al", 0.5804, 0.5916, 0.5983], ["O", 0.2547, 0.5514, 0.9841], ["Al", 0.9548, 0.8978, 0.507], ["O", 0.5581, 0.8682, 0.5146], ["Al", 0.3156, 0.7049, 0.0105], ["Al", 0.1927, 0.9293, 0.6638], ["O", 0.493, 0.2692, 0.1119], ["O", 0.503, 0.4756, 0.6753], ["O", 0.7416, 0.4807, 0.0538], ["O", 0.6788, 0.004, 0.66], ["O", 0.9495, 0.6317, 0.6009], ["O", 0.2806, 0.4727, 0.7647], ["O", 0.0188, 0.0857, 0.8241], ["Al", 0.014, 0.1375, 0.6614], ["Al", 0.7982, 0.3446, 0.7831], ["O", 0.9301, 0.2835, 0.3112], ["O", 0.3124, 0.1433, 0.1784], ["O", 0.1953, 0.8738, 0.2993], ["Al", 0.3565, 0.5499, 0.6486], ["Al", 0.3118, 0.632, 0.4399], ["O", 0.0838, 0.4379, 0.6299], ["O", 0.5589, 0.5077, 0.2194], ["O", 0.0188, 0.857, 0.1816], ["Al", 0.021, 0.2305, 0.9009], ["Si", 0.3935, 0.337, 0.4749], ["O", 0.7813, 0.5346, 0.2809], ["Al", 0.2336, 0.1436, 0.0433], ["Al", 0.3668, 0.9452, 0.8632], ["Al", 0.3094, 0.9068, 0.3994], ["O", 0.4496, 0.3074, 0.8485], ["O", 0.8727, 0.4864, 0.7597], ["O", 0.4641, 0.9487, 0.7446], ["O", 0.5782, 0.8808, 0.1043], ["Si", 0.4463, 0.5458, 0.1428], ["O", 0.3932, 0.6834, 0.1381], ["O", 0.879, 0.7768, 0.7751], ["Al", 0.4494, 0.8468, 0.6185], ["Al", 0.6935, 0.9473, 0.4988], ["O", 0.9388, 0.6215, 0.988], ["Al", 0.7741, 0.1304, 0.6429], ["Al", 0.2091, 0.1693, 0.5274], ["O", 0.6973, 0.6513, 0.6617], ["O", 0.2819, 0.0768, 0.4177], ["O", 0.4304, 0.9491, 0.3126], ["Al", 0.4562, 0.2006, 0.9679], ["O", 0.024, 0.7583, 0.4217], ["O", 0.6906, 0.3137, 0.3224], ["O", 0.1684, 0.086, 0.652], ["O", 0.2959, 0.2894, 0.5617], ["O", 0.5817, 0.0995, 0.9312], ["O", 0.1655, 0.3599, 0.2233], ["O", 0.8915, 0.2445, 0.6829], ["O", 0.8731, 0.2901, 0.9137], ["Al", 0.5605, 0.3492, 0.75], ["Al", 0.6281, 0.2112, 0.4236], ["Al", 0.9039, 0.8508, 0.0816], ["O", 0.083, 0.2161, 0.04], ["Al", 0.3325, 0.3068, 0.1839], ["O", 0.6817, 0.2524, 0.7093], ["O", 0.3943, 0.7509, 0.3974], ["O", 0.6174, 0.7213, 0.2746], ["O", 0.2239, 0.9078, 0.8158], ["O", 0.731, 0.2136, 0.0924], ["O", 0.955, 0.0045, 0.4026], ["O", 0.0765, 0.1278, 0.2489], ["Al", 0.1249, 0.9047, 0.942], ["Al", 0.6137, 0.2447, 0.2002], ["O", 0.6733, 0.9212, 0.3402], ["O", 0.3733, 0.2872, 0.3398], ["Al", 0.9076, 0.9526, 0.8079], ["Al", 0.8194, 0.3925, 0.3583], ["Al", 0.8181, 0.3379, 0.052], ["Al", 0.6999, 0.8518, 0.1977], ["Si", 0.1365, 0.4516, 0.7588], ["Al", 0.5319, 0.8367, 0.3599], ["O", 0.6068, 0.5634, 0.4461], ["O", 0.3488, 0.0855, 0.9399]]}, "run_times": ["r²SCAN and HSE06 on the channel's crystal in our DFT code (8 atoms): 8 s on 16 vCPUs (Intel Xeon).", "melt and quench of the insulator on the channel with PET-MAD, 10 runs (292 atoms): 737 to 6,252 s each on 16 vCPUs (AMD EPYC, Intel Xeon).", "r²SCAN relaxation of the stack in our DFT code, 10 runs (388 atoms): 120 to 407 s each on 16 vCPUs (AMD EPYC, Intel Xeon).", "melt, quench and vibrations of the glass with PET-MAD, on its energy's gradient, 6 runs (125 atoms): 4,463 to 4,611 s each on 4 vCPUs (AMD EPYC).", "r²SCAN relaxation of the glass in our DFT code, 6 runs (125 atoms): 143 to 1,448 s each on 16 vCPUs (AMD EPYC, Intel Xeon).", "levels of the glass in our DFT code, once with HSE06 and twice with dielectric-dependent PBE0, 6 runs (125 atoms): 157 to 767 s each on 16 vCPUs (AMD EPYC, Intel Xeon)."]}